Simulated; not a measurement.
{"formula": "V3FePt12", "space_group": "P4/mmm", "property": "electric field gradients and quadrupole couplings", "method": {"name": "r²SCAN", "program": "dft", "known_error": "These runs use the DFT code's usual PAW data, as the ground state did."}, "notes": ["The gradients are for atoms at rest. Vzz is the tensor's principal value of largest size. A coupling is the size of eQVzz/h, for the isotope's tabulated quadrupole moment Q (Stone, IAEA, INDC(NDS)-0833, 2021). A site's number counts its element's sites in the structure's order.", "Spin–orbit coupling is left out, which can move the gradients at and beside Pt. In our tests it moved some heavy elements' by next to nothing, and Bi's in Bi₂Se₃ by over half.", "The gradients are those of the magnetic state, whose order, uneven filling of the orbitals or slight distortion can give a site a gradient or an asymmetry that the structure's symmetry forbids. Where it makes a site's atoms differ, the largest is given. An NQR line leaves out the hyperfine field of that order, which would split it.", "The remaining notes are on the crystal's structure and ground state.", "r²SCAN can give a metal moments that are too large, or that the real one lacks, and can choose the wrong order."], "caution": "Some of these results are doubtful; see the notes after them.", "structure": {"cell": {"a": 3.896, "c": 15.575}, "sites": [["V", "1a", 0, 0, 0], ["V", "2g", 0, 0, 0.2511], ["Fe", "1b", 0, 0, 0.5], ["Pt", "1c", 0.5, 0.5, 0], ["Pt", "1d", 0.5, 0.5, 0.5], ["Pt", "2h", 0.5, 0.5, 0.2502], ["Pt", "4i", 0, 0.5, 0.1252], ["Pt", "4i", 0, 0.5, 0.3751]], "relaxed_in": "r²SCAN", "starting_structure": "a calculated one from the Alexandria database"}, "values": {"sites": {"V1": {"Vzz_1e21_V_per_m2": 0.5, "asymmetry": 0.0, "isotope": "51V", "quadrupole_coupling_size_MHz": 0.63, "highest_NQR_line_MHz": 0.135}, "V2": {"Vzz_1e21_V_per_m2": -0.76, "asymmetry": 0.0, "isotope": "51V", "quadrupole_coupling_size_MHz": 0.958, "highest_NQR_line_MHz": 0.205}, "Fe": {"Vzz_1e21_V_per_m2": 2.04, "asymmetry": 0.0}, "Pt1": {"Vzz_1e21_V_per_m2": -2.77, "asymmetry": 0.0, "Vzz_axis": "along c"}, "Pt2": {"Vzz_1e21_V_per_m2": -2.5, "asymmetry": 0.0, "Vzz_axis": "along c"}, "Pt3": {"Vzz_1e21_V_per_m2": -5.37, "asymmetry": 0.0, "Vzz_axis": "along c"}, "Pt4": {"Vzz_1e21_V_per_m2": -3.44, "asymmetry": 0.28, "Vzz_axis": "at right angles to c"}, "Pt5": {"Vzz_1e21_V_per_m2": -5.38, "asymmetry": 0.01, "Vzz_axis": "at right angles to c"}}}, "ground_state": {"method": "r²SCAN", "program": "dft", "energy_above_hull_meV_per_atom": 0, "magnetic_order": "ferromagnetic"}, "notes_on_the_results": {"notes": ["At Pt2, a coarser mesh of k-points changes the gradient by 6%.", "By Löwdin's projections in the DFT code, Pt3's d orbitals hold 8.95 electrons, and dxy + dx²−y² − (dxz + dyz)/2 − dz² is +0.03, with z along the axis of Vzz; Pt4's d orbitals hold 8.95 electrons, and dxy + dx²−y² − (dxz + dyz)/2 − dz² is +0.05, with z along the axis of Vzz; Pt5's d orbitals hold 8.98 electrons, and dxy + dx²−y² − (dxz + dyz)/2 − dz² is +0.05, with z along the axis of Vzz. These counts move charge from anions to cations, so they compare only between sites with like neighbours, and to about 0.03 electron. A positive imbalance makes Vzz more positive, but uneven p orbitals, which aren't counted, often outweigh it.", "The gradient at Pt1, Pt2, Pt3, Pt4 and Pt5 is what is left of large parts that cancel.", "At V1, V2 and Fe, a coarser mesh of k-points may change the gradient by up to a quarter, or by 0.04 × 10²¹ V/m² where it is small.", "We haven't compared a gradient at Pt1, Pt2, Pt3, Pt4 and Pt5 with measurement, so the known error doesn't cover it."]}, "run_times": {"this_property": ["r²SCAN single point with electric field gradients (16 atoms, 768 k-points, spin-polarised): 2.3 min on 16 vCPUs (Intel Xeon).", "r²SCAN single point with electric field gradients on a coarser k-mesh as a check (16 atoms, 392 k-points, spin-polarised): 4.3 min on 4 vCPUs (Intel Xeon).", "r²SCAN single point (16 atoms, 864 k-points, spin-polarised): 92 s on 16 vCPUs (AMD EPYC).", "Together these used 78 vCPU-minutes."]}}